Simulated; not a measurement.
{"formula": "Y4BBr6", "space_group": "C2/c", "property": "relaxed structure and formation energy", "method": {"name": "r²SCAN+rVV10", "program": "dft", "known_error": "On compounds with a large volume per atom in our tests, it missed measured formation enthalpies by 0.06 eV per atom and volumes by 1.7% on average. Its competing phases and elements may have used any of our builds. Put on one zero, their energies agreed within 0.13 meV per atom in nine of ten, but about one magnetic run in fifty ended in another state."}, "notes": ["A learned potential took the relaxation's first steps, and DFT finished it. No distortion of lower symmetry was looked for, except any that an order of spins or orbitals brings, so the crystal may be unstable against one.", "The hull is built from a list of measured and predicted phases of these elements, in the same method. Most of those were relaxed by a learned potential and then loosely by DFT, which in a few left the potential's cell as it was.", "In our tests the cohesive energies of 22 transition metals missed by 0.4 eV per atom on average, and a compound carries its elements' errors in proportion.", "The states at the Fermi level are averaged over about 0.1 eV.", "A label such as Y1 counts that element's sites, in the structure's order.", "Without a U, r²SCAN+rVV10 can turn an insulating oxide or halide with moments into a metal.", "r²SCAN+rVV10 can give a metal moments that are too large, or that the real one lacks, and can choose the wrong order."], "caution": "Some of these results are doubtful; see the notes after them.", "structure": {"cell": {"a": 17.75, "b": 11.13, "c": 12.489, "beta": 97.72}, "sites": [["Y", "8f", 0.0312, 0.112, 0.0902], ["Y", "8f", 0.0358, 0.3511, 0.6062], ["Y", "8f", 0.0941, 0.1228, 0.8115], ["Y", "8f", 0.1676, 0.1212, 0.5497], ["B", "8f", 0.0372, 0.1254, 0.6064], ["Br", "8f", 0.0374, 0.3781, 0.1078], ["Br", "8f", 0.1093, 0.3838, 0.823], ["Br", "8f", 0.1113, 0.14, 0.3173], ["Br", "8f", 0.1815, 0.1319, 0.0318], ["Br", "8f", 0.1815, 0.3767, 0.5348], ["Br", "8f", 0.2463, 0.1206, 0.7548]], "relaxed_in": "r²SCAN+rVV10", "before_relaxation": {"source": "a measured one from the Crystallography Open Database", "space_group": "C2/c", "cell": {"a": 17.72, "b": 11.113, "c": 12.486, "beta": 97.56}, "sites": [["Y", "8f", 0.0311, 0.112, 0.0896], ["Y", "8f", 0.036, 0.3512, 0.6064], ["Y", "8f", 0.0938, 0.1228, 0.8114], ["Y", "8f", 0.1675, 0.121, 0.5495], ["B", "8f", 0.0354, 0.1285, 0.6065], ["Br", "8f", 0.0376, 0.3784, 0.1064], ["Br", "8f", 0.1085, 0.3839, 0.8224], ["Br", "8f", 0.111, 0.1401, 0.3168], ["Br", "8f", 0.1812, 0.1319, 0.0308], ["Br", "8f", 0.182, 0.3754, 0.5341], ["Br", "8f", 0.2456, 0.1202, 0.7542]]}}, "values": {"formation_energy_eV_per_atom": -1.758, "energy_above_hull_meV_per_atom": 0, "cohesive_energy_eV_per_atom": 4.72, "band_gap_eV": 0.0, "states_at_fermi_level_per_eV_per_atom": 0.3, "unenhanced_sommerfeld_coefficient_mJ_per_K2_per_mol_of_atoms": 0.7, "density_g_per_cm3": 4.6, "volume_Å3_per_atom": 27.78, "magnetic_order": "ferromagnetic", "kind_of_order_is_decided_in_this_method": false, "net_moment_μB_per_formula_unit": 0.33, "dimensions_of_bonding": 3, "is_polar": false, "nearest_neighbours_Å": {"Y–B": 2.51, "Y–Br": 2.75}, "neighbours": {"Y1 and Y3": "2 B at 2.59 to 2.67 Å, 4 Br at 2.87 to 3.01 Å and 7 Y at 3.44 to 3.86 Å [YB₂Br₄ octahedron, angles 80 to 98°]", "Y2 and Y4": "1 B at 2.51 Å, 5 Br at 2.75 to 3.01 Å and 4 Y at 3.60 to 3.72 Å [YBBr₅ octahedron, angles 82 to 98°]", "B": "6 Y at 2.51 to 2.67 Å", "Br1": "3 Y (1 at 2.83, 1 at 2.97 and 1 at 3.01 Å)", "Br2 and Br4": "3 Y at 2.84 to 2.97 Å", "Br3": "4 Y at 2.93 to 3.01 Å", "Br5": "3 Y (2 at 2.86 and 1 at 3.01 Å)", "Br6": "2 Y at 2.75 and 2.88 Å (82° apart)"}, "lowest_mixture_of_other_formulas": [{"formula": "Y10B2Br15", "space_group": "P-1", "share_of_atoms": 0.955, "formation_energy_eV_per_atom": -1.771, "structure_is_by_analogy": true}, {"formula": "YB4", "space_group": "P4/mbm", "share_of_atoms": 0.025, "formation_energy_eV_per_atom": -0.672, "structure_is_from": "the Materials Project"}, {"formula": "YBr3", "space_group": "C2/m", "share_of_atoms": 0.02, "formation_energy_eV_per_atom": -2.13, "structure_is_from": "the Materials Project"}], "energy_above_that_mixture_meV_per_atom": -8}, "measured": ["Measured at an unlisted temperature: a = 17.720 Å, b = 11.113 Å, c = 12.486 Å and β = 97.56° (source paper unknown; COD 8103478). The relaxed volume is 0.3% larger. In the measured cell, the relaxed fractional coordinates put every atom within 0.05 Å of its measured place.", "Measured: volume 27.70 Å³/atom (diffraction)."], "notes_on_the_results": {"notes": ["Its moments are too faint for the states to be ranked, so the kind of order isn't decided.", "Through its 4 Br, Y1 shares an edge with 1 Y, and corners with 8 Y (Y–Br–Y 79 to 175°). Through their 5 Br, Y2 and Y4 each share edges with 2 Y, and corners with 6 Y (Y–Br–Y 78 to 175°). Through its 4 Br, Y3 shares an edge with 1 Y, and corners with 6 Y (Y–Br–Y 78 to 82°). That count leaves out B.", "The formation energy is relative to hcp Y (ferromagnetic in r²SCAN+rVV10, unlike the real metal; the moments lower that metal by about 40 meV per Y atom), α-rhombohedral B and solid Br₂.", "An estimate puts this formula's other structure higher. It rests on a stored DFT result in the DFT code's r²SCAN, shifted by a fit to the scale of the DFT code's r²SCAN+rVV10. Only the shift depends on a structure that a learned potential relaxed. The nearest is in space group Pbam, and is estimated to lie about 5 meV per atom higher.", "The relaxed crystal is itself among the listed phases, one from the Materials Project, and the Materials Project or the COD lists a sample in its space group.", "Its Fermi level lies about 0.5 eV above a gap of about 0.6 eV, with 4 electrons between them for every 44 atoms."]}, "run_times": {"relaxation_and_ground_state": ["The learned potential PET-MAD, first guess at the structure, which DFT may not use (44 atoms): 13 s on 4 vCPUs (AMD EPYC).", "r²SCAN+rVV10 single point, 15 runs: from 10 s (44 atoms, 18 k-points, light settings) to 1.7 min (88 atoms, 8 k-points, spin-polarised, light settings) on 16 vCPUs (AMD EPYC), summing to 10 min.", "r²SCAN+rVV10 relaxation (44 atoms, 36 k-points, spin-polarised, 6 steps): 98 s on 16 vCPUs (AMD EPYC).", "r²SCAN+rVV10 single point with band energies (44 atoms, 72 k-points, bands at 77 k-points, spin-polarised): 3.1 min on 16 vCPUs (AMD EPYC).", "Together these used 4.0 vCPU-hours."]}}